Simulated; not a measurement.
{"what": "The least recoil energy that knocks In off a surface, as in sputtering and in the ion step of plasma atomic layer etching", "surface": "bare amorphous InGaZnO₄", "kick": "It's given to the In atom, along the outward normal.", "series": "Other records change the material, its ending, the modifier, its coverage, the kicked atoms or the angle.", "method": "Born–Oppenheimer molecular dynamics in plane-wave PAW DFT, with r²SCAN in VASP, a cutoff of 400 eV and no dipole correction. It has Γ alone, Gaussian smearing of 0.08 eV, whose free energy it follows, and the PAW files Ga_d, H, In_d, O and Zn.", "search": "The kicked atoms are given one common velocity, and the rest start still, at 0 K. Velocity Verlet moves them on VASP's forces, with no thermostat and a time step that keeps each move under about 0.1 Å. As bonds stretch, the electrons are solved again from spin-polarised starts, and a lower state is taken. A trial near the threshold then goes back to about where that state became the lower. The energy that it still gains is added to the outward motion of the kicked atoms and their ligands. A trial ends once the leading atom has turned back, or has come clear, with whatever it carries, by 2.5 Å more than the covalent radii's sum and at least 4 Å, or by 0.8 Å less once it's over the whole slab and pulled by under 0.2 eV/Å. One that does neither in 1.6 ps or 700 steps, or that nears the slab's next image, counts as not leaving. One that is clear counts as leaving if it has energy to spare. That is its kinetic energy along the normal, less the binding that remains and the numerical drift of the total energy, of which a hot molecule, or one with atoms that weren't kicked, is charged only its rise's share. The binding comes from the slab and the fragment calculated apart, each neutral and as it stands. Kicks are tried until one that takes it off and one that doesn't lie within 6%. That assumes that a stronger kick never does less, which can fail where the atom runs into others or can take them with it. Where that seemed likely, a weaker kick was tried too.", "limits": "This is one site and one direction, and counts only the first flight. What leaves is taken to be neutral, and the electrons stay in their lowest state that was found. Their total spin is free to change, which a real flight may be too quick for, and would then cost more. There are no vibrations, which would spread the threshold, and no spin–orbit coupling, which would lower it for a heavy open-shell atom. It isn't the ion energy at which sputtering begins, since an ion passes on only part of its energy, and that has to be turned outwards.", "check_against_measurements": "Three thresholds in r²SCAN were checked against electron-beam damage. A threshold's largest part is the energy to free an atom, which was checked by 24 elements' cohesive energies, without zero-point or spin–orbit terms. In r²SCAN those are a mean of 0.36 eV (6%) off, and the differences between elements 0.51 eV (25%), of which 94% have the right sign. The three thresholds meet the marks that were set beforehand, and those differences miss theirs, of 20%. Neither check has a surface of this sort, so it's unchecked.", "slab": "Ga₁₂In₁₂Zn₁₂H₆O₅₁, over 116 Å². The slab was cut from a glass that the learned potential PET-MAD-S 1.6 quenched from the melt, and that r²SCAN+rVV10 relaxed to zero stress. Its lower part is held, and carries three split water molecules. That potential placed the water, and annealed the slab, and r²SCAN+rVV10 then chose among several forms. This is one patch of 1.2 nm² of one glass, whose sites differ from each other and from other patches'. Its lattice is r²SCAN+rVV10's, from our DFT code. Its free atoms were relaxed in r²SCAN in VASP, to a largest force of 0.04 eV/Å.", "threshold_in_r²SCAN": {"eV": 13.8, "between_eV": [13.25, 13.98], "found": "where the spare energy vanishes, by interpolation", "the_In_leaves_just_above_it_as": "In", "ratio_to_the_frozen_removal_energy": 1.34}, "the_kicked_atoms": {"about": "In r²SCAN, before the kick. Bonds are judged by distance, up to 1.25 times the covalent radii's sum, but none is counted between a compound's cations, and only one for an H on a non-metal. Bader's charges scatter by about 0.1 e between like atoms.", "kicked_mass_Da": 114.8, "depth_of_the_In_under_the_highest_atom_Å": 1.14, "bonds_to_the_rest_Å": {"In–O": [1.98, 2.01, 2.08, 2.3]}, "in_the_way": "Going straight, a kicked In would pass 1.65 Å from O 81. They're 2.01 Å apart at rest, and their covalent radii sum to 2.08. So it probably has to squeeze past, and the threshold may not be a measure of its bonds alone.", "Bader_charges_e": {"the_kicked_In": 1.8, "mean_of_the_atoms_that_hold_it": {"O": -1.22}}, "the_slab's_gap_on_these_k_points_eV": 2.02}, "frozen_removal_energy": {"about": "The energy to take the kicked atoms far away with every atom frozen, theirs and the slab's, as single points on the r²SCAN structure. The slab and the free atoms are each neutral, and each the lowest that a few starting spins led to. The other methods start from r²SCAN's electronic states, and only rVV10 has long-range dispersion. Nothing relaxes, so it's more than a desorption energy.", "eV": {"r²SCAN": 10.32, "r²SCAN+rVV10": 10.56, "PBEsol": 10.94, "RPBE": 9.07, "HSE06": 10.08}, "the_methods": "agree that it costs energy", "spread_eV": 1.87, "spread_%_of_r²SCAN's": 18.1, "moments_in_r²SCAN_μB": {"free In": 1, "the slab that is left": 3.0}}, "trials_in_r²SCAN": [{"kick_eV": 13.25, "outcome": "In comes clear, but would fall back", "after_fs": 360, "steps_calculated": 131, "highest_rise_Å": 6.42, "kinetic_energy_along_the_normal_eV": 0.05, "binding_that_remains_eV": 1.02, "spare_eV": -0.93, "gained_by_changes_of_spin_state_eV": 0.04, "drift_of_the_total_energy_%_of_the_kick": -0.3}, {"kick_eV": 13.98, "outcome": "In leaves", "after_fs": 233, "steps_calculated": 98, "highest_rise_Å": 6.36, "kinetic_energy_along_the_normal_eV": 1.72, "binding_that_remains_eV": 1.25, "spare_eV": 0.28, "gained_by_changes_of_spin_state_eV": 0.05, "drift_of_the_total_energy_%_of_the_kick": 1.3}, {"kick_eV": 14.75, "outcome": "In leaves", "after_fs": 196, "steps_calculated": 75, "highest_rise_Å": 6.13, "kinetic_energy_along_the_normal_eV": 2.81, "binding_that_remains_eV": 1.35, "spare_eV": 1.19, "gained_by_changes_of_spin_state_eV": 0.32, "drift_of_the_total_energy_%_of_the_kick": 1.8}], "the_slowest_flight_that_left": {"about": "In r²SCAN, after the kick of 13.98 eV. The rise, the kinetic energy and the pull are along the normal, for the centre of mass of the kicked atoms with any ligands that hung on them, less any that have broken away. Their moment is that within the PAW spheres, which hold only part of it.", "columns": ["fs", "rise_Å", "kinetic_energy_eV", "the_cell's_potential_energy_eV", "pull_back_eV_per_Å", "moment_μB"], "rows": [[10.54, 0.5, 12.78, 1.0, 3.96, 0.0], [22.6, 1.04, 10.66, 2.33, 3.86, 0.0], [35.83, 1.57, 8.69, 4.58, 3.27, 0.07], [47.94, 2.01, 7.51, 5.75, 1.9, 0.21], [63.58, 2.55, 6.49, 6.09, 1.35, 0.06], [80.33, 3.09, 5.68, 7.05, 1.74, 0.0], [95.0, 3.52, 4.84, 7.68, 2.08, 0.0], [113.0, 4.01, 3.84, 9.11, 2.0, 0.0], [134.0, 4.51, 2.93, 9.76, 1.51, 0.01], [158.0, 5.01, 2.34, 10.01, 0.9, 0.04], [185.0, 5.52, 1.98, 10.59, 0.49, 0.09], [215.0, 6.05, 1.79, 10.94, 0.27, 0.12]], "hardest_pull_eV_per_Å": 4.04, "at_a_rise_of_Å": 0.59, "as_In_comes_clear": {"angle_from_the_normal_deg": 21, "kinetic_energy_of_its_sideways_motion_eV": 0.25, "kinetic_energy_of_the_slab_eV": 1.27, "largest_move_of_an_atom_of_the_slab_Å": 1.29}}, "least_energy_of_a_particle_that_could_give_the_kick": {"about": "By the kinematics of one elastic head-on collision, from the r²SCAN threshold. They hold only for one direct hit from behind the atom, as by an electron that has crossed a thin foil, and aren't thresholds for a plasma's ions.", "an_ion_eV": {"He": 106.0, "Ne": 27.2, "Ar": 18.0, "Kr": 14.2, "Xe": 13.9}, "an_electron_keV": 489.0}, "tests_of_the_method": {"The frozen removal energy in r²SCAN on a shifted 2×2 mesh": {"eV": 10.34, "difference_eV": 0.02, "difference_%": 0.2}}, "structure": {"about": "In Å, with atoms counted from 0.", "cell": [[10.829, 0.0, 0.0], [0.318, 10.751, 0.0], [0.0, 0.0, 25.4]], "symbols": ["O", "O", "Zn", "Zn", "O", "In", "In", "O", "O", "O", "Zn", "O", "O", "In", "Ga", "Ga", "O", "O", "O", "O", "O", "Zn", "O", "In", "In", "O", "O", "O", "O", "In", "In", "O", "In", "Zn", "O", "Ga", "O", "Zn", "In", "O", "O", "O", "O", "Zn", "Ga", "O", "O", "Zn", "O", "O", "Ga", "O", "O", "O", "O", "O", "Ga", "Ga", "In", "Zn", "O", "Zn", "In", "In", "Ga", "O", "O", "O", "O", "Ga", "O", "O", "Zn", "O", "Zn", "O", "O", "O", "O", "O", "Ga", "O", "Ga", "Ga", "O", "H", "H", "O", "H", "H", "O", "H", "H"], "positions": [[8.868, 9.608, 3.05], [4.489, 2.702, 5.114], [3.717, 7.121, 3.902], [6.086, 3.032, 4.03], [6.423, 4.947, 3.963], [3.377, 4.463, 5.578], [2.622, 1.39, 5.402], [1.716, 3.176, 5.243], [3.888, 10.652, 4.162], [0.259, 7.92, 5.051], [0.766, 6.134, 4.088], [2.601, 5.678, 4.016], [10.501, 5.272, 5.447], [7.698, 0.346, 4.124], [4.83, 9.322, 5.173], [9.493, 8.29, 4.071], [5.386, 7.717, 4.442], [3.435, 8.628, 6.243], [8.09, 4.944, 6.619], [6.345, 10.305, 5.376], [8.415, 7.617, 5.45], [1.709, 9.127, 5.236], [9.246, 10.39, 5.787], [6.727, 6.307, 5.645], [10.23, 7.105, 6.838], [7.258, 2.042, 5.269], [2.184, 5.177, 7.183], [3.678, 0.929, 7.12], [9.913, 2.411, 6.734], [0.573, 3.853, 6.89], [2.353, 5.377, 9.242], [4.987, 5.459, 6.582], [7.68, 9.351, 6.783], [4.381, 7.154, 7.381], [0.994, 0.127, 5.881], [10.218, 0.599, 6.681], [0.605, 8.418, 7.993], [8.079, 2.971, 6.749], [5.629, 1.426, 6.6], [3.227, 7.307, 8.928], [10.423, 5.516, 8.2], [7.139, 5.666, 9.182], [6.286, 7.765, 7.385], [2.419, 8.978, 7.968], [10.213, 9.255, 9.095], [8.82, 8.297, 8.209], [6.571, 0.066, 8.022], [5.667, 4.56, 8.291], [2.871, 10.26, 9.295], [1.509, 2.48, 8.445], [2.933, 1.27, 8.798], [9.993, 0.3, 8.551], [4.251, 4.563, 9.631], [4.348, 1.684, 9.922], [6.467, 2.804, 7.964], [9.024, 3.418, 9.353], [8.679, 4.986, 8.438], [7.128, 7.528, 9.142], [6.395, 1.183, 9.69], [3.886, 8.468, 10.378], [2.53, 8.754, 11.713], [8.999, 0.112, 11.469], [1.952, 3.082, 12.296], [10.669, 2.054, 9.671], [4.692, 3.285, 10.893], [7.374, 7.853, 13.058], [8.347, 7.836, 10.608], [1.37, 1.511, 11.069], [10.443, 6.866, 12.542], [8.276, 3.39, 11.089], [7.439, 10.633, 11.275], [1.21, 4.72, 10.862], [0.839, 8.062, 11.892], [9.392, 1.944, 11.438], [1.897, 10.417, 11.009], [3.907, 3.329, 12.493], [6.535, 2.89, 10.972], [5.778, 8.382, 10.267], [8.85, 4.954, 11.903], [10.682, 9.592, 10.897], [8.582, 6.817, 12.161], [0.502, 3.872, 13.44], [7.004, 8.871, 11.581], [10.748, 5.05, 12.229], [10.09, 6.826, 2.95], [9.985, 6.903, 2.0], [9.552, 5.044, 5.396], [6.706, 1.677, 2.732], [6.159, 1.301, 2.038], [6.772, 5.285, 3.134], [2.513, 8.651, 3.381], [1.832, 8.44, 2.737], [3.297, 10.146, 3.561]], "held_atoms": [0, 1, 2, 3, 4, 5, 6, 7, 8, 9, 10, 11, 12, 13, 14, 15, 16, 17, 18, 19, 20, 21, 22, 23, 24, 25, 26, 27, 28, 29, 31, 32, 33, 34, 35, 37, 38, 42, 43, 54, 84, 85, 86, 87, 88, 89, 90, 91, 92], "kicked_atoms": [62], "direction_of_the_kick": [0, 0, 1], "moves_of_over_0.2_Å_by_the_end_of_the_trial_at_13.98_eV": {"O 55": [0.0, 0.13, 0.26], "In 62": [-0.01, 0.75, 6.36], "In 63": [-0.05, 0.12, 0.2], "O 65": [0.45, -0.02, 0.19], "O 66": [0.15, -0.44, 0.08], "O 67": [0.01, -0.15, -0.3], "O 68": [0.21, -0.02, 0.21], "Ga 69": [-0.02, -0.06, 0.27], "O 70": [0.06, -0.3, -0.13], "O 71": [0.17, -0.15, 0.14], "O 77": [0.12, -0.23, 0.16], "O 78": [0.03, -0.25, 0.5], "Ga 80": [0.21, -0.32, 0.22], "O 81": [0.01, 0.86, 0.95], "Ga 82": [0.29, -0.32, 0.08], "Ga 83": [0.74, 0.07, 0.34]}}, "run_times": ["r²SCAN relaxation in VASP (93 atoms): 1,812 s on 16 vCPUs (AMD EPYC).", "single point in VASP (r²SCAN), 7 runs (92 to 93 atoms): 231 to 4,518 s each on 16 vCPUs (AMD EPYC, Intel Xeon).", "single points of a free atom or molecule in VASP, in several spin states (r²SCAN) (1 atoms): 41 s on 16 vCPUs (Intel Xeon).", "a leg of a r²SCAN trajectory in VASP, 30 runs (93 atoms): 2,903 to 9,758 s each on 16 vCPUs (AMD EPYC, Intel Xeon).", "single points in VASP (r²SCAN, r²SCAN+rVV10, PBEsol, RPBE), 2 runs (92 to 93 atoms): 312 to 2,418 s each on 16 vCPUs (AMD EPYC, Intel Xeon).", "single points of a free atom or molecule in VASP, in several spin states (r²SCAN, r²SCAN+rVV10, PBEsol, RPBE) (1 atoms): 55 s on 16 vCPUs (AMD EPYC).", "r²SCAN single point in VASP, with Bader's charges by critic2 (93 atoms): 211 s on 16 vCPUs (AMD EPYC).", "single points in VASP (r²SCAN, HSE06), 2 runs (92 to 93 atoms): 1,097 to 2,207 s each on 16 vCPUs (AMD EPYC, Intel Xeon).", "single points of a free atom or molecule in VASP, in several spin states (r²SCAN, HSE06) (1 atoms): 49 s on 16 vCPUs (Intel Xeon)."]}